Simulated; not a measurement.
{"material": "ReSi on diamond(110)", "family": "contacts to diamond", "design": {"semiconductor": "diamond", "face": "(110)", "contact": "ReSi", "termination": null}, "name": "ReSi on diamond(110)", "semiconductor": "diamond", "semiconductor_face": "(110)", "contact": "ReSi", "contact_structure": "relaxed from COD 4124670", "contact_space_group": "P2_13", "spin": "none, so any magnetic order is left out", "terminating_element": null, "segregated_element": null, "method": "Periodic cells of alternating semiconductor and contact, each with two interfaces and its own orientation of the contact, which takes the strain. The learned potential PET-MAD chose each cell's endings and arrangement. Our DFT code then relaxed all but the semiconductor's middle in r²SCAN (PAW, 480 eV). A barrier joins r²SCAN's Fermi level to the bulk's HSE06 band edges through the electrostatic potential in that middle, with spin–orbit coupling in the valence edge. It and the interface energy are means of the cell's two interfaces. The interface energy is against the bulk semiconductor and the strained contact, whose strain energy is the learned potential's, at the chemical potentials given, which are in the middle of any range that is left free, and against the pure element for any added atoms. That with no reservoir has each cell at the potentials that favour it least, of those that the two crystals allow. A relaxation has settled once its forces are under 0.12 eV/Å and the next step promises under 0.03 eV, or once they are under 0.35 eV/Å and two steps have gained under 0.03 eV.", "check_against_measurements": {"summary": "This method failed its comparison with measurements on such contacts. Against published hole barriers of 38 contacts on bare or terminated diamond, it was 0.62 eV off (root mean square), and 0.31 eV too high on average. The difference between two contacts or terminations was 0.66 eV off, which ties with the 0.67 eV of predicting none. Compounds and interface energies are unchecked. That comparison came before terminated faces were made to keep their order, and a rerun of most of those cases was no better. The calculated gap is 5.30 eV, against a measured 5.47 (as quoted by Baumann and Nemanich, Journal of Applied Physics 83, 2072, 1998). So these values are this method's, and aren't known to be a real contact's.", "properties": {}}, "notes": ["every interface is clean and at 0 K; the search lets the outer 3 to 4 Å of each crystal mix, which for a reactive metal can take up most or all of the contact, as that may be only 11 Å thick", "the search is short and can miss the lowest arrangement, and the barriers have no image lowering or band bending", "the k-mesh is shifted to leave out the zone's centre, so states at a band's very edge aren't sampled; a negative barrier means that the Fermi level lies in the band, and its size is rough", "VASP supplied the band edges' small steps from the k-mesh to the true extrema, and the spin–orbit shift"], "electron_barrier_eV": 4.44, "hole_barrier_eV": 0.86, "hse06_band_gap_eV": 5.3, "interface_energy_J_per_m2": 4.16, "interface_energy_with_no_reservoir_J_per_m2": 4.25, "values_are": "means over the cells", "cells_without_a_result": 0, "barrier_standard_error_eV": 0.1, "barrier_standard_error_is": "from the 0.14 eV by which such a contact's cells usually scatter", "chemical_potentials_against_the_elements_eV": {"C": 0.0, "Re": -0.29, "Si": -0.29}, "cells": [{"contact_face": "(201)", "contact_strains_percent": [5.6, 0.2], "area_angstrom2": 53.8, "formula": "C180Re20Si24", "electron_barrier_eV": 4.5, "hole_barrier_eV": 0.8, "interface_energy_J_per_m2": 4.06, "k_mesh": [6, 4, 1], "largest_force_eV_per_angstrom": 0.21, "relaxation_settled": true, "thickest_mixed_layer_angstrom": 0.0, "contact_atoms": 44, "contact_atoms_over_3.6_angstrom_from_the_semiconductors": 32, "structure_from_the_learned_potential": {"lattice_angstrom": [[5.035, 0.0, 0.0], [0.0, 10.682, 0.0], [-1.251, 0.957, 31.093]], "species": ["Si", "Re", "Si", "Re", "Si", "Re", "Si", "Re", "Si", "Re", "Si", "Si", "Re", "Si", "C", "C", "C", "C", "C", "C", "C", "C", "C", "C", "C", "C", "C", "C", "C", "C", "C", "C", "C", "C", "C", "C", "C", "C", "C", "C", "C", "C", "C", "C", "C", "C", "C", "C", "C", "C", "C", "C", "C", "C", "C", "C", "C", "C", "C", "C", "C", "C", "C", "C", "C", "C", "C", "C", "C", "C", "C", "C", "C", "C", "C", "C", "C", "C", "C", "C", "C", "C", "C", "C", "C", "C", "C", "C", "C", "C", "C", "C", "C", "C", "C", "C", "C", "C", "C", "C", "C", "C", "C", "C", "C", "C", "C", "C", "C", "C", "C", "C", "C", "C", "C", "C", "C", "C", "C", "C", "C", "C", "C", "C", "C", "C", "C", "C", "C", "C", "C", "C", "C", "C", "C", "C", "C", "C", "C", "C", "C", "C", "C", "C", "C", "C", "C", "C", "C", "C", "C", "C", "C", "C", "C", "C", "C", "C", "C", "C", "C", "C", "C", "C", "C", "C", "C", "C", "C", "C", "C", "C", "C", "C", "C", "C", "C", "C", "C", "C", "C", "C", "C", "C", "C", "C", "C", "C", "C", "C", "C", "C", "C", "C", "Si", "Re", "Si", "Si", "Re", "Si", "Re", "Si", "Re", "Si", "Re", "Si", "Re", "Si", "Si", "Re", "Re", "Si", "Si", "Re", "Re", "Si", "Si", "Re", "Re", "Si", "Si", "Re", "Re", "Si"], "cartesian_positions_angstrom": [[2.086, 8.372, -13.306], [0.934, 2.855, -13.236], [1.098, 5.526, -13.032], [2.089, 0.19, -13.027], [3.543, 3.757, -13.014], [4.609, 9.091, -13.058], [4.532, 0.89, -12.92], [3.48, 6.395, -12.893], [0.789, 9.709, -11.192], [1.248, 7.174, -11.121], [0.059, 3.601, -11.104], [3.765, 7.964, -11.091], [2.397, 4.566, -11.036], [2.508, 0.751, -10.668], [5.026, 2.572, -9.535], [3.712, 1.804, -9.478], [1.314, 1.798, -9.465], [3.746, 5.381, -9.46], [0.026, 6.186, -9.464], [2.502, 2.782, -9.457], [3.785, 8.934, -9.448], [0.03, 9.767, -9.438], [2.457, 6.206, -9.414], [2.536, 9.82, -9.419], [1.284, 8.868, -9.405], [1.257, 5.322, -9.345], [0.015, 0.033, -8.228], [5.022, 3.53, -8.214], [3.772, 4.456, -8.198], [3.765, 0.903, -8.198], [5.04, 7.108, -8.192], [1.276, 0.909, -8.185], [3.783, 8.005, -8.193], [2.513, 3.582, -8.163], [2.518, 7.132, -8.172], [1.265, 7.99, -8.166], [2.52, 0.01, -8.156], [1.242, 4.417, -8.152], [5.028, 2.663, -6.932], [0.007, 9.804, -6.942], [1.261, 1.785, -6.922], [3.781, 5.337, -6.918], [2.52, 2.679, -6.916], [3.782, 8.904, -6.928], [0.0, 6.226, -6.914], [3.773, 1.78, -6.924], [2.52, 9.794, -6.913], [1.26, 8.902, -6.918], [2.521, 6.225, -6.919], [1.254, 5.328, -6.907], [5.034, 3.559, -5.666], [5.036, 0.001, -5.671], [2.521, 3.56, -5.655], [3.78, 8.013, -5.665], [3.78, 4.452, -5.659], [1.259, 0.894, -5.661], [0.0, 7.12, -5.659], [2.516, -0.003, -5.656], [2.519, 7.121, -5.663], [1.258, 8.013, -5.662], [1.257, 4.45, -5.653], [3.774, 0.889, -5.665], [-0.002, 2.667, -4.409], [2.515, 2.67, -4.402], [-0.002, 9.79, -4.408], [3.775, 8.902, -4.406], [2.516, 9.789, -4.402], [2.518, 6.232, -4.406], [0.001, 6.23, -4.404], [1.258, 1.782, -4.404], [3.776, 5.345, -4.402], [1.26, 5.343, -4.402], [3.774, 1.782, -4.406], [1.256, 8.901, -4.406], [0.0, 7.121, -3.147], [3.777, 4.451, -3.147], [0.0, 0.0, -3.147], [3.777, 8.011, -3.147], [0.0, 3.561, -3.147], [3.777, 0.89, -3.147], [2.518, 7.121, -3.147], [1.259, 4.451, -3.147], [2.518, 0.0, -3.147], [1.259, 8.011, -3.147], [2.518, 3.561, -3.147], [1.259, 0.89, -3.147], [1.259, 8.902, -1.888], [0.0, 6.231, -1.888], [1.259, 1.78, -1.888], [0.0, 9.792, -1.888], [1.259, 5.341, -1.888], [0.0, 2.67, -1.888], [3.777, 8.902, -1.888], [2.518, 6.231, -1.888], [3.777, 1.78, -1.888], [2.518, 9.792, -1.888], [3.777, 5.341, -1.888], [2.518, 2.67, -1.888], [2.518, 0.0, -0.629], [1.259, 8.011, -0.629], [2.518, 3.561, -0.629], [1.259, 0.89, -0.629], [2.518, 7.121, -0.629], [1.259, 4.451, -0.629], [0.0, 0.0, -0.629], [3.777, 8.011, -0.629], [0.0, 3.561, -0.629], [3.777, 0.89, -0.629], [0.0, 7.121, -0.629], [3.777, 4.451, -0.629], [3.777, 1.78, 0.629], [2.518, 9.792, 0.629], [3.777, 5.341, 0.629], [2.518, 2.67, 0.629], [3.777, 8.902, 0.629], [2.518, 6.231, 0.629], [1.259, 1.78, 0.629], [0.0, 9.792, 0.629], [1.259, 5.341, 0.629], [0.0, 2.67, 0.629], [1.259, 8.902, 0.629], [0.0, 6.231, 0.629], [0.0, 3.561, 1.888], [3.777, 0.89, 1.888], [0.0, 7.121, 1.888], [3.777, 4.451, 1.888], [0.0, 0.0, 1.888], [3.777, 8.011, 1.888], [2.518, 3.561, 1.888], [1.259, 0.89, 1.888], [2.518, 7.121, 1.888], [1.259, 4.451, 1.888], [2.518, 0.0, 1.888], [1.259, 8.011, 1.888], [1.259, 5.341, 3.147], [0.0, 2.67, 3.147], [1.259, 8.902, 3.147], [0.0, 6.231, 3.147], [1.259, 1.78, 3.147], [0.0, 9.792, 3.147], [3.777, 5.341, 3.147], [2.518, 2.67, 3.147], [3.777, 8.902, 3.147], [2.518, 6.231, 3.147], [3.777, 1.78, 3.147], [2.518, 9.792, 3.147], [3.78, 8.015, 4.405], [3.78, 4.451, 4.404], [3.78, 0.892, 4.407], [2.518, 3.564, 4.395], [2.518, 0.004, 4.402], [5.039, 3.565, 4.406], [0.005, 0.003, 4.407], [2.523, 7.12, 4.41], [0.001, 7.125, 4.408], [1.259, 0.892, 4.402], [1.259, 4.452, 4.412], [1.263, 8.006, 4.417], [3.777, 8.908, 5.653], [2.512, 2.68, 5.646], [2.519, 9.793, 5.655], [1.258, 1.783, 5.659], [3.78, 5.332, 5.663], [3.78, 1.788, 5.658], [2.523, 6.224, 5.668], [5.033, 6.229, 5.666], [5.04, 2.675, 5.665], [1.254, 5.35, 5.675], [5.04, 9.79, 5.665], [1.265, 8.899, 5.677], [3.78, 8.012, 6.891], [2.497, 3.593, 6.888], [2.532, 0.025, 6.898], [3.769, 4.43, 6.912], [3.778, 0.884, 6.903], [1.266, 0.898, 6.93], [2.541, 7.109, 6.923], [5.038, 0.01, 6.927], [5.026, 7.119, 6.931], [1.244, 4.479, 6.952], [5.03, 3.558, 6.943], [1.278, 7.983, 6.957], [2.513, 2.682, 8.08], [2.557, 9.829, 8.135], [3.719, 1.804, 8.146], [3.802, 8.873, 8.157], [1.3, 8.937, 8.162], [5.049, 9.759, 8.176], [5.011, 2.623, 8.195], [3.758, 5.238, 8.203], [4.97, 6.215, 8.209], [1.283, 1.816, 8.203], [2.571, 6.225, 8.204], [1.247, 5.448, 8.26], [3.777, 7.266, 9.402], [3.657, 3.455, 9.772], [5.026, 0.049, 9.815], [1.321, 4.416, 9.83], [2.52, 0.845, 9.854], [2.053, 8.985, 9.918], [4.754, 1.618, 11.622], [0.762, 7.128, 11.653], [0.838, 9.609, 11.783], [4.808, 4.262, 11.742], [3.352, 7.833, 11.762], [2.37, 2.489, 11.762], [2.196, 5.166, 11.966], [3.344, 10.33, 12.039], [0.862, 0.707, 13.639], [4.743, 5.853, 13.564], [0.979, 3.169, 13.656], [4.804, 8.538, 13.762], [2.437, 6.806, 13.87], [3.496, 1.546, 14.146], [2.294, 9.489, 14.175], [3.282, 4.012, 14.175], [0.767, 4.96, 15.646], [4.81, 10.166, 15.65], [0.971, 7.427, 15.679], [4.961, 2.17, 15.95], [2.282, 0.435, 16.058], [3.495, 5.808, 16.168], [2.23, 3.121, 16.262], [3.371, 8.266, 16.182]]}, "structure_relaxed_in_r2scan": {"lattice_angstrom": [[5.035, 0.0, 0.0], [0.0, 10.682, 0.0], [-1.261, 0.857, 31.065]], "species": ["Si", "Re", "Si", "Re", "Si", "Re", "Si", "Re", "Si", "Re", "Si", "Si", "Re", "Si", "C", "C", "C", "C", "C", "C", "C", "C", "C", "C", "C", "C", "C", "C", "C", "C", "C", "C", "C", "C", "C", "C", "C", "C", "C", "C", "C", "C", "C", "C", "C", "C", "C", "C", "C", "C", "C", "C", "C", "C", "C", "C", "C", "C", "C", "C", "C", "C", "C", "C", "C", "C", "C", "C", "C", "C", "C", "C", "C", "C", "C", "C", "C", "C", "C", "C", "C", "C", "C", "C", "C", "C", "C", "C", "C", "C", "C", "C", "C", "C", "C", "C", "C", "C", "C", "C", "C", "C", "C", "C", "C", "C", "C", "C", "C", "C", "C", "C", "C", "C", "C", "C", "C", "C", "C", "C", "C", "C", "C", "C", "C", "C", "C", "C", "C", "C", "C", "C", "C", "C", "C", "C", "C", "C", "C", "C", "C", "C", "C", "C", "C", "C", "C", "C", "C", "C", "C", "C", "C", "C", "C", "C", "C", "C", "C", "C", "C", "C", "C", "C", "C", "C", "C", "C", "C", "C", "C", "C", "C", "C", "C", "C", "C", "C", "C", "C", "C", "C", "C", "C", "C", "C", "C", "C", "C", "C", "C", "C", "C", "C", "Si", "Re", "Si", "Si", "Re", "Si", "Re", "Si", "Re", "Si", "Re", "Si", "Re", "Si", "Si", "Re", "Re", "Si", "Si", "Re", "Re", "Si", "Si", "Re", "Re", "Si", "Si", "Re", "Re", "Si"], "cartesian_positions_angstrom": [[2.196, 8.407, -13.245], [1.02, 2.845, -13.183], [1.176, 5.584, -13.08], [2.164, 0.212, -13.108], [3.657, 3.778, -12.942], [4.748, 9.091, -13.044], [4.594, 0.889, -12.884], [3.575, 6.44, -12.934], [0.873, 9.734, -11.152], [1.27, 7.166, -11.149], [0.16, 3.598, -11.049], [3.816, 7.912, -11.055], [2.42, 4.585, -11.047], [2.507, 0.794, -10.678], [5.03, 2.57, -9.51], [3.713, 1.809, -9.472], [1.328, 1.8, -9.464], [3.752, 5.358, -9.443], [0.019, 6.193, -9.472], [2.51, 2.783, -9.423], [3.792, 8.955, -9.459], [0.042, 9.775, -9.435], [2.447, 6.201, -9.444], [2.531, 9.817, -9.425], [1.292, 8.876, -9.404], [1.245, 5.314, -9.333], [0.018, 0.031, -8.222], [5.023, 3.533, -8.206], [3.77, 4.459, -8.189], [3.768, 0.9, -8.197], [5.033, 7.116, -8.201], [1.278, 0.912, -8.185], [3.781, 8.017, -8.208], [2.515, 3.588, -8.157], [2.522, 7.134, -8.178], [1.266, 7.985, -8.183], [2.52, 0.007, -8.162], [1.243, 4.418, -8.149], [5.026, 2.664, -6.936], [0.002, 9.797, -6.944], [1.26, 1.788, -6.922], [3.782, 5.345, -6.918], [2.522, 2.675, -6.917], [3.778, 8.905, -6.929], [-0.004, 6.233, -6.926], [3.775, 1.778, -6.924], [2.519, 9.792, -6.921], [1.26, 8.902, -6.927], [2.518, 6.224, -6.932], [1.247, 5.337, -6.905], [5.032, 3.554, -5.667], [5.035, -0.003, -5.672], [2.516, 3.558, -5.657], [3.779, 8.01, -5.669], [3.776, 4.445, -5.665], [1.258, 0.887, -5.669], [-0.001, 7.12, -5.664], [2.518, -0.003, -5.661], [2.517, 7.121, -5.667], [1.257, 8.01, -5.669], [1.254, 4.446, -5.655], [3.776, 0.885, -5.667], [-0.001, 2.666, -4.406], [2.516, 2.668, -4.402], [-0.0, 9.789, -4.409], [3.775, 8.902, -4.408], [2.516, 9.791, -4.404], [2.518, 6.23, -4.406], [-0.002, 6.23, -4.404], [1.258, 1.777, -4.409], [3.776, 5.339, -4.408], [1.257, 5.341, -4.403], [3.775, 1.778, -4.407], [1.259, 8.899, -4.408], [0.0, 7.121, -3.147], [3.777, 4.451, -3.147], [0.0, 0.0, -3.147], [3.777, 8.011, -3.147], [0.0, 3.561, -3.147], [3.777, 0.89, -3.147], [2.518, 7.121, -3.147], [1.259, 4.451, -3.147], [2.518, 0.0, -3.147], [1.259, 8.011, -3.147], [2.518, 3.561, -3.147], [1.259, 0.89, -3.147], [1.259, 8.902, -1.888], [0.0, 6.231, -1.888], [1.259, 1.78, -1.888], [0.0, 9.792, -1.888], [1.259, 5.341, -1.888], [0.0, 2.67, -1.888], [3.777, 8.902, -1.888], [2.518, 6.231, -1.888], [3.777, 1.78, -1.888], [2.518, 9.792, -1.888], [3.777, 5.341, -1.888], [2.518, 2.67, -1.888], [2.518, 0.0, -0.629], [1.259, 8.011, -0.629], [2.518, 3.561, -0.629], [1.259, 0.89, -0.629], [2.518, 7.121, -0.629], [1.259, 4.451, -0.629], [0.0, 0.0, -0.629], [3.777, 8.011, -0.629], [0.0, 3.561, -0.629], [3.777, 0.89, -0.629], [0.0, 7.121, -0.629], [3.777, 4.451, -0.629], [3.777, 1.78, 0.629], [2.518, 9.792, 0.629], [3.777, 5.341, 0.629], [2.518, 2.67, 0.629], [3.777, 8.902, 0.629], [2.518, 6.231, 0.629], [1.259, 1.78, 0.629], [0.0, 9.792, 0.629], [1.259, 5.341, 0.629], [0.0, 2.67, 0.629], [1.259, 8.902, 0.629], [0.0, 6.231, 0.629], [0.0, 3.561, 1.888], [3.777, 0.89, 1.888], [0.0, 7.121, 1.888], [3.777, 4.451, 1.888], [0.0, 0.0, 1.888], [3.777, 8.011, 1.888], [2.518, 3.561, 1.888], [1.259, 0.89, 1.888], [2.518, 7.121, 1.888], [1.259, 4.451, 1.888], [2.518, 0.0, 1.888], [1.259, 8.011, 1.888], [1.259, 5.341, 3.147], [0.0, 2.67, 3.147], [1.259, 8.902, 3.147], [0.0, 6.231, 3.147], [1.259, 1.78, 3.147], [0.0, 9.792, 3.147], [3.777, 5.341, 3.147], [2.518, 2.67, 3.147], [3.777, 8.902, 3.147], [2.518, 6.231, 3.147], [3.777, 1.78, 3.147], [2.518, 9.792, 3.147], [3.778, 8.012, 4.402], [3.776, 4.449, 4.4], [3.778, 0.888, 4.408], [2.514, 3.562, 4.398], [2.518, -0.001, 4.408], [5.034, 3.56, 4.406], [0.004, -0.002, 4.411], [2.519, 7.12, 4.408], [0.001, 7.122, 4.409], [1.26, 0.888, 4.406], [1.254, 4.451, 4.408], [1.26, 8.009, 4.41], [3.781, 8.902, 5.659], [2.506, 2.675, 5.65], [2.519, 9.79, 5.666], [1.254, 1.779, 5.666], [3.778, 5.336, 5.656], [3.778, 1.788, 5.672], [2.519, 6.226, 5.666], [5.032, 6.231, 5.667], [5.04, 2.668, 5.665], [1.251, 5.348, 5.672], [5.041, 9.787, 5.673], [1.263, 8.892, 5.681], [3.78, 8.007, 6.901], [2.5, 3.595, 6.892], [2.525, 0.026, 6.922], [3.772, 4.425, 6.897], [3.78, 0.878, 6.919], [1.258, 0.897, 6.941], [2.537, 7.103, 6.927], [5.039, -0.002, 6.949], [5.025, 7.111, 6.938], [1.245, 4.482, 6.945], [5.028, 3.555, 6.935], [1.275, 7.981, 6.964], [2.504, 2.697, 8.075], [2.55, 9.818, 8.144], [3.706, 1.81, 8.185], [3.789, 8.877, 8.166], [1.3, 8.919, 8.177], [5.05, 9.739, 8.199], [5.01, 2.652, 8.186], [3.768, 5.229, 8.164], [4.971, 6.202, 8.212], [1.277, 1.818, 8.212], [2.586, 6.212, 8.204], [1.253, 5.441, 8.252], [3.765, 7.218, 9.418], [3.678, 3.43, 9.789], [5.072, 0.102, 9.794], [1.414, 4.412, 9.79], [2.53, 0.846, 9.891], [2.131, 8.961, 9.894], [4.832, 1.575, 11.674], [0.817, 7.125, 11.625], [0.97, 9.606, 11.785], [4.913, 4.238, 11.684], [3.421, 7.802, 11.848], [2.432, 2.43, 11.82], [2.277, 5.168, 11.925], [3.454, 10.289, 11.985], [0.919, 0.665, 13.681], [4.842, 5.779, 13.551], [1.017, 3.145, 13.663], [4.878, 8.524, 13.764], [2.509, 6.701, 13.893], [3.54, 1.506, 14.145], [2.327, 9.422, 14.143], [3.338, 3.976, 14.117], [0.82, 4.897, 15.689], [4.845, 10.132, 15.661], [1.022, 7.367, 15.66], [5.027, 2.172, 15.912], [2.36, 0.348, 16.041], [3.534, 5.728, 16.142], [2.324, 3.094, 16.254], [3.436, 8.208, 16.124]]}}, {"contact_face": "(210)", "contact_strains_percent": [5.6, 0.2], "area_angstrom2": 53.8, "formula": "C144Re24Si24", "electron_barrier_eV": 4.37, "hole_barrier_eV": 0.92, "interface_energy_J_per_m2": 4.27, "k_mesh": [6, 4, 1], "largest_force_eV_per_angstrom": 0.245, "relaxation_settled": true, "thickest_mixed_layer_angstrom": 0.0, "contact_atoms": 48, "contact_atoms_over_3.6_angstrom_from_the_semiconductors": 30, "structure_from_the_learned_potential": {"lattice_angstrom": [[5.035, 0.0, 0.0], [0.0, 10.682, 0.0], [-0.014, -4.401, 28.126]], "species": ["Re", "Re", "Re", "Re", "Si", "Si", "Si", "Re", "Si", "Re", "Re", "Si", "Re", "Si", "C", "C", "C", "C", "C", "C", "C", "C", "C", "C", "C", "C", "C", "C", "C", "C", "C", "C", "C", "C", "C", "C", "C", "C", "C", "C", "C", "C", "C", "C", "C", "C", "C", "C", "C", "C", "C", "C", "C", "C", "C", "C", "C", "C", "C", "C", "C", "C", "C", "C", "C", "C", "C", "C", "C", "C", "C", "C", "C", "C", "C", "C", "C", "C", "C", "C", "C", "C", "C", "C", "C", "C", "C", "C", "C", "C", "C", "C", "C", "C", "C", "C", "C", "C", "C", "C", "C", "C", "C", "C", "C", "C", "C", "C", "C", "C", "C", "C", "C", "C", "C", "C", "C", "C", "C", "C", "C", "C", "C", "C", "C", "C", "C", "C", "C", "C", "C", "C", "C", "C", "C", "C", "C", "C", "C", "C", "C", "C", "C", "C", "C", "C", "C", "C", "C", "C", "C", "C", "C", "C", "C", "C", "C", "C", "Si", "Re", "Si", "Re", "Re", "Re", "Si", "Si", "Si", "Si", "Re", "Re", "Re", "Re", "Si", "Si", "Si", "Si", "Re", "Re", "Re", "Re", "Si", "Si", "Si", "Si", "Re", "Re", "Re", "Re", "Si", "Si", "Si", "Si"], "cartesian_positions_angstrom": [[4.789, 3.449, -11.279], [1.134, 0.775, -11.275], [3.681, 7.72, -10.637], [2.255, 5.102, -10.594], [3.67, 1.326, -10.436], [2.141, 9.491, -9.942], [4.691, 5.491, -9.888], [4.888, 10.041, -9.139], [0.595, 1.997, -9.24], [1.154, 7.349, -8.731], [3.886, 3.543, -8.551], [1.301, 4.346, -8.522], [2.449, 0.723, -8.508], [3.729, 7.665, -8.309], [3.805, 5.302, -7.0], [1.251, 8.889, -6.963], [2.53, 6.21, -6.962], [0.007, 9.758, -6.965], [2.487, 9.813, -6.947], [0.028, 6.214, -6.948], [1.278, 5.353, -6.937], [1.294, 1.824, -6.914], [3.754, 8.958, -6.944], [4.993, 2.612, -6.895], [3.712, 1.797, -6.879], [2.535, 2.698, -6.83], [-0.003, 0.013, -5.713], [2.524, 7.12, -5.688], [0.003, 7.123, -5.688], [1.263, 8.0, -5.692], [3.774, 8.012, -5.673], [1.26, 0.891, -5.668], [5.037, 3.558, -5.663], [3.788, 4.466, -5.659], [2.504, 10.677, -5.661], [1.265, 4.454, -5.648], [3.759, 0.864, -5.662], [2.524, 3.604, -5.633], [0.001, 9.791, -4.422], [1.259, 8.901, -4.415], [2.525, 6.232, -4.41], [3.778, 8.905, -4.413], [3.784, 5.348, -4.396], [-0.002, 6.239, -4.406], [1.255, 5.35, -4.405], [3.771, 1.773, -4.399], [2.515, 9.788, -4.407], [2.517, 2.675, -4.392], [1.259, 1.776, -4.401], [5.034, 2.665, -4.399], [0.0, 7.121, -3.147], [3.777, 4.451, -3.147], [0.0, 0.0, -3.147], [3.777, 8.011, -3.147], [0.0, 3.561, -3.147], [3.777, 0.89, -3.147], [2.518, 7.121, -3.147], [1.259, 4.451, -3.147], [2.518, 0.0, -3.147], [1.259, 8.011, -3.147], [2.518, 3.561, -3.147], [1.259, 0.89, -3.147], [1.259, 8.902, -1.888], [0.0, 6.231, -1.888], [1.259, 1.78, -1.888], [0.0, 9.792, -1.888], [1.259, 5.341, -1.888], [0.0, 2.67, -1.888], [3.777, 8.902, -1.888], [2.518, 6.231, -1.888], [3.777, 1.78, -1.888], [2.518, 9.792, -1.888], [3.777, 5.341, -1.888], [2.518, 2.67, -1.888], [2.518, 0.0, -0.629], [1.259, 8.011, -0.629], [2.518, 3.561, -0.629], [1.259, 0.89, -0.629], [2.518, 7.121, -0.629], [1.259, 4.451, -0.629], [0.0, 0.0, -0.629], [3.777, 8.011, -0.629], [0.0, 3.561, -0.629], [3.777, 0.89, -0.629], [0.0, 7.121, -0.629], [3.777, 4.451, -0.629], [3.777, 1.78, 0.629], [2.518, 9.792, 0.629], [3.777, 5.341, 0.629], [2.518, 2.67, 0.629], [3.777, 8.902, 0.629], [2.518, 6.231, 0.629], [1.259, 1.78, 0.629], [0.0, 9.792, 0.629], [1.259, 5.341, 0.629], [0.0, 2.67, 0.629], [1.259, 8.902, 0.629], [0.0, 6.231, 0.629], [0.0, 3.561, 1.888], [3.777, 0.89, 1.888], [0.0, 7.121, 1.888], [3.777, 4.451, 1.888], [0.0, 0.0, 1.888], [3.777, 8.011, 1.888], [2.518, 3.561, 1.888], [1.259, 0.89, 1.888], [2.518, 7.121, 1.888], [1.259, 4.451, 1.888], [2.518, 0.0, 1.888], [1.259, 8.011, 1.888], [1.259, 5.341, 3.147], [0.0, 2.67, 3.147], [1.259, 8.902, 3.147], [0.0, 6.231, 3.147], [1.259, 1.78, 3.147], [0.0, 9.792, 3.147], [3.777, 5.341, 3.147], [2.518, 2.67, 3.147], [3.777, 8.902, 3.147], [2.518, 6.231, 3.147], [3.777, 1.78, 3.147], [2.518, 9.792, 3.147], [1.253, 4.457, 4.396], [2.51, 3.565, 4.4], [0.003, 3.557, 4.386], [3.776, 4.443, 4.4], [5.026, 7.124, 4.402], [2.513, -0.008, 4.405], [1.26, 8.002, 4.407], [3.769, 0.882, 4.404], [0.002, -0.0, 4.408], [3.775, 8.015, 4.409], [1.262, 0.883, 4.409], [2.522, 7.119, 4.422], [0.004, 2.636, 5.633], [1.234, 5.376, 5.652], [5.012, 6.239, 5.656], [3.777, 1.786, 5.65], [2.509, 2.674, 5.661], [1.256, 8.896, 5.665], [3.77, 5.338, 5.666], [1.264, 1.771, 5.666], [0.004, 9.782, 5.68], [2.517, 9.786, 5.683], [3.774, 8.907, 5.689], [2.512, 6.217, 5.709], [0.014, 3.539, 6.834], [1.188, 4.448, 6.871], [2.464, 3.624, 6.893], [3.804, 4.409, 6.916], [1.227, 7.96, 6.938], [3.8, 0.866, 6.924], [2.542, 0.018, 6.94], [5.0, 7.094, 6.946], [2.513, 7.148, 6.964], [3.762, 8.017, 6.961], [0.016, 0.006, 6.959], [1.282, 0.929, 7.004], [1.22, 9.233, 8.313], [4.969, 5.498, 8.505], [3.82, 1.874, 8.516], [1.371, 2.671, 8.558], [3.668, 9.56, 8.732], [2.37, 6.859, 9.146], [3.117, 4.219, 9.239], [2.172, 0.729, 9.89], [4.649, 7.409, 9.942], [1.153, 4.89, 10.431], [4.766, 1.112, 10.59], [1.147, 9.184, 10.642], [3.647, 5.446, 11.278], [2.262, 2.768, 11.283], [3.775, 9.703, 11.362], [2.144, 7.226, 11.78], [4.655, 3.104, 12.079], [1.273, 0.629, 12.432], [4.833, 7.644, 12.695], [1.09, 4.947, 12.821], [3.637, 1.136, 13.276], [2.344, 9.187, 13.263], [3.836, 5.494, 13.692], [2.15, 2.921, 13.902], [4.662, 9.571, 14.223], [1.318, 6.999, 14.436], [4.865, 3.303, 14.865], [1.11, 0.673, 14.852], [3.612, 7.546, 15.301], [2.312, 4.85, 15.43], [3.784, 1.189, 15.698], [2.135, 9.385, 16.048], [4.658, 5.267, 16.341], [1.257, 2.795, 16.771]]}, "structure_relaxed_in_r2scan": {"lattice_angstrom": [[5.035, 0.0, 0.0], [0.0, 10.682, 0.0], [0.004, -4.259, 28.019]], "species": ["Re", "Re", "Re", "Re", "Si", "Si", "Si", "Re", "Si", "Re", "Re", "Si", "Re", "Si", "C", "C", "C", "C", "C", "C", "C", "C", "C", "C", "C", "C", "C", "C", "C", "C", "C", "C", "C", "C", "C", "C", "C", "C", "C", "C", "C", "C", "C", "C", "C", "C", "C", "C", "C", "C", "C", "C", "C", "C", "C", "C", "C", "C", "C", "C", "C", "C", "C", "C", "C", "C", "C", "C", "C", "C", "C", "C", "C", "C", "C", "C", "C", "C", "C", "C", "C", "C", "C", "C", "C", "C", "C", "C", "C", "C", "C", "C", "C", "C", "C", "C", "C", "C", "C", "C", "C", "C", "C", "C", "C", "C", "C", "C", "C", "C", "C", "C", "C", "C", "C", "C", "C", "C", "C", "C", "C", "C", "C", "C", "C", "C", "C", "C", "C", "C", "C", "C", "C", "C", "C", "C", "C", "C", "C", "C", "C", "C", "C", "C", "C", "C", "C", "C", "C", "C", "C", "C", "C", "C", "C", "C", "C", "C", "Si", "Re", "Si", "Re", "Re", "Re", "Si", "Si", "Si", "Si", "Re", "Re", "Re", "Re", "Si", "Si", "Si", "Si", "Re", "Re", "Re", "Re", "Si", "Si", "Si", "Si", "Re", "Re", "Re", "Re", "Si", "Si", "Si", "Si"], "cartesian_positions_angstrom": [[4.852, 3.33, -11.27], [1.103, 0.659, -11.19], [3.696, 7.624, -10.597], [2.314, 5.034, -10.559], [3.662, 1.206, -10.446], [2.147, 9.386, -9.919], [4.797, 5.414, -9.925], [4.836, 9.968, -9.104], [0.568, 1.942, -9.187], [1.16, 7.306, -8.755], [3.883, 3.514, -8.536], [1.346, 4.292, -8.456], [2.416, 0.668, -8.519], [3.708, 7.55, -8.239], [3.801, 5.288, -6.977], [1.256, 8.868, -6.953], [2.547, 6.22, -6.955], [0.016, 9.733, -6.951], [2.484, 9.795, -6.943], [0.013, 6.215, -6.942], [1.278, 5.361, -6.91], [1.288, 1.827, -6.907], [3.758, 8.944, -6.943], [4.99, 2.64, -6.861], [3.707, 1.831, -6.873], [2.516, 2.716, -6.818], [-0.0, 0.008, -5.726], [2.532, 7.117, -5.681], [0.001, 7.119, -5.678], [1.266, 7.988, -5.685], [3.78, 8.006, -5.659], [1.256, 0.893, -5.672], [5.029, 3.572, -5.648], [3.783, 4.468, -5.652], [2.497, 10.668, -5.669], [1.26, 4.47, -5.637], [3.756, 0.85, -5.68], [2.519, 3.612, -5.633], [0.002, 9.789, -4.426], [1.258, 8.895, -4.416], [2.521, 6.232, -4.408], [3.778, 8.906, -4.414], [3.782, 5.354, -4.4], [0.001, 6.237, -4.403], [1.254, 5.353, -4.395], [3.774, 1.776, -4.414], [2.51, 9.787, -4.408], [2.516, 2.672, -4.398], [1.253, 1.782, -4.403], [5.032, 2.669, -4.399], [0.0, 7.121, -3.147], [3.777, 4.451, -3.147], [0.0, 0.0, -3.147], [3.777, 8.011, -3.147], [0.0, 3.561, -3.147], [3.777, 0.89, -3.147], [2.518, 7.121, -3.147], [1.259, 4.451, -3.147], [2.518, 0.0, -3.147], [1.259, 8.011, -3.147], [2.518, 3.561, -3.147], [1.259, 0.89, -3.147], [1.259, 8.902, -1.888], [0.0, 6.231, -1.888], [1.259, 1.78, -1.888], [0.0, 9.792, -1.888], [1.259, 5.341, -1.888], [0.0, 2.67, -1.888], [3.777, 8.902, -1.888], [2.518, 6.231, -1.888], [3.777, 1.78, -1.888], [2.518, 9.792, -1.888], [3.777, 5.341, -1.888], [2.518, 2.67, -1.888], [2.518, 0.0, -0.629], [1.259, 8.011, -0.629], [2.518, 3.561, -0.629], [1.259, 0.89, -0.629], [2.518, 7.121, -0.629], [1.259, 4.451, -0.629], [0.0, 0.0, -0.629], [3.777, 8.011, -0.629], [0.0, 3.561, -0.629], [3.777, 0.89, -0.629], [0.0, 7.121, -0.629], [3.777, 4.451, -0.629], [3.777, 1.78, 0.629], [2.518, 9.792, 0.629], [3.777, 5.341, 0.629], [2.518, 2.67, 0.629], [3.777, 8.902, 0.629], [2.518, 6.231, 0.629], [1.259, 1.78, 0.629], [0.0, 9.792, 0.629], [1.259, 5.341, 0.629], [0.0, 2.67, 0.629], [1.259, 8.902, 0.629], [0.0, 6.231, 0.629], [0.0, 3.561, 1.888], [3.777, 0.89, 1.888], [0.0, 7.121, 1.888], [3.777, 4.451, 1.888], [0.0, 0.0, 1.888], [3.777, 8.011, 1.888], [2.518, 3.561, 1.888], [1.259, 0.89, 1.888], [2.518, 7.121, 1.888], [1.259, 4.451, 1.888], [2.518, 0.0, 1.888], [1.259, 8.011, 1.888], [1.259, 5.341, 3.147], [0.0, 2.67, 3.147], [1.259, 8.902, 3.147], [0.0, 6.231, 3.147], [1.259, 1.78, 3.147], [0.0, 9.792, 3.147], [3.777, 5.341, 3.147], [2.518, 2.67, 3.147], [3.777, 8.902, 3.147], [2.518, 6.231, 3.147], [3.777, 1.78, 3.147], [2.518, 9.792, 3.147], [1.258, 4.459, 4.413], [2.517, 3.566, 4.399], [0.002, 3.559, 4.399], [3.775, 4.45, 4.405], [5.036, 7.127, 4.408], [2.524, 0.001, 4.398], [1.264, 8.015, 4.417], [3.778, 0.885, 4.401], [0.009, 0.005, 4.404], [3.784, 8.019, 4.415], [1.27, 0.884, 4.406], [2.524, 7.13, 4.421], [0.009, 2.622, 5.638], [1.244, 5.385, 5.679], [5.019, 6.245, 5.665], [3.783, 1.766, 5.647], [2.517, 2.664, 5.651], [1.271, 8.914, 5.662], [3.777, 5.338, 5.675], [1.273, 1.767, 5.661], [0.02, 9.801, 5.679], [2.529, 9.799, 5.673], [3.791, 8.925, 5.685], [2.523, 6.228, 5.718], [0.009, 3.524, 6.825], [1.197, 4.416, 6.864], [2.472, 3.597, 6.87], [3.81, 4.406, 6.909], [1.245, 7.972, 6.944], [3.809, 0.866, 6.915], [2.545, 0.01, 6.942], [5.011, 7.115, 6.94], [2.538, 7.181, 6.948], [3.781, 8.042, 6.953], [0.045, 0.01, 6.956], [1.303, 0.94, 6.983], [1.195, 9.362, 8.24], [4.942, 5.558, 8.519], [3.879, 1.931, 8.463], [1.383, 2.69, 8.552], [3.684, 9.596, 8.759], [2.32, 6.932, 9.1], [3.086, 4.28, 9.169], [2.29, 0.8, 9.926], [4.667, 7.516, 9.918], [1.147, 4.994, 10.441], [4.84, 1.169, 10.57], [1.183, 9.273, 10.599], [3.622, 5.551, 11.184], [2.342, 2.881, 11.275], [3.806, 9.747, 11.34], [2.16, 7.327, 11.815], [4.721, 3.19, 12.027], [1.314, 0.716, 12.405], [4.85, 7.695, 12.642], [1.131, 5.033, 12.814], [3.682, 1.201, 13.206], [2.378, 9.291, 13.252], [3.842, 5.514, 13.6], [2.203, 2.98, 13.88], [4.722, 9.65, 14.142], [1.32, 7.116, 14.414], [4.898, 3.336, 14.77], [1.163, 0.747, 14.819], [3.649, 7.594, 15.201], [2.336, 4.938, 15.371], [3.827, 1.234, 15.62], [2.203, 9.44, 15.995], [4.681, 5.304, 16.202], [1.294, 2.883, 16.684]]}}], "notes_on_the_results": {"notes": ["the search could add or remove atoms at the chemical potentials given, as if from a reservoir, and the interface energy includes what that gained; had the two crystals been their only source, with pure elements left over, the same cells would give 4.25 J/m², or less if those elements reacted in turn"]}, "run_times": ["structure search with the learned potential PET-MAD, 3 runs (136 to 224 atoms): 688 to 1,450 s each on 16 vCPUs (AMD EPYC).", "r²SCAN relaxation in our DFT code, 2 runs (192 to 224 atoms): 336 to 524 s each on 16 vCPUs (AMD EPYC).", "r²SCAN single point in our DFT code (224 atoms): 1,047 s on 16 vCPUs (Intel Xeon).", "r²SCAN single point in our DFT code (192 atoms): 368 s on 16 vCPUs (Intel Xeon)."]}